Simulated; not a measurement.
{"formula": "Sr5As2OS", "space_group": "P4/mmm", "property": "lattice thermal conductivity", "of": {"temperature_K": 600}, "method": {"name": "the phonons' Boltzmann equation with three-phonon, four-phonon and isotope scattering, and wave-like tunnelling between branches, on forces from r²SCAN+rVV10", "program": "The DFT code, phono3py 4.13 and FourPhonon 1.3, with our own scripts for the force constants", "known_error": "In our tests near 300 K, some in PBEsol, crystals that were too anharmonic for this method or had imaginary modes came out at 0.3 to 4 times the measured value."}, "notes": ["The crystal is taken as perfectly ordered, and any mixing of its elements on one kind of site, as in a solid solution, would usually lower the conductivity, and greatly if their masses differ widely.", "An element's sites are numbered in the order in which the structure lists them.", "Wavevectors q are in the reciprocal axes of the conventional cell.", "The remaining notes are on the crystal's structure and ground state.", "The gap in r²SCAN+rVV10 is typically 20 to 30% too narrow, by our tests."], "caution": "Some of these results are doubtful; see the notes after them.", "structure": {"cell": {"a": 4.734, "c": 11.2}, "sites": [["Sr", "1a", 0, 0, 0], ["Sr", "2e", 0, 0.5, 0.5], ["Sr", "2h", 0.5, 0.5, 0.2523], ["As", "2g", 0, 0, 0.2956], ["O", "1d", 0.5, 0.5, 0.5], ["S", "1c", 0.5, 0.5, 0]], "relaxed_in": "r²SCAN+rVV10", "starting_structure": "a calculated one from the Alexandria database"}, "values": {"conductivity_W_per_m_K": null}, "ground_state": {"method": "r²SCAN+rVV10", "program": "dft", "energy_above_hull_meV_per_atom": 66, "magnetic_order": "none"}, "notes_on_the_results": {"notes": ["The conductivity isn't settled, since at 600 K the calculated widths of its phonons are on average 52.7% of their frequencies, counting none as over 100%, and we trust this perturbation theory only up to 8%. Without four-phonon scattering, whose calculated rates are unsure once they are so high, the mean width would be 27.0%. The fitted force constants give no imaginary phonon.", "The solution itself came to 0.35 W/(m K), as a mean over directions. That and the figures below may be far off, and count as no values. In our tests, crystals that were too anharmonic mostly came out at 0.4 to 0.9 times their measured conductivities, but CuI at 4 times. The force constants were fitted to the forces in 86 randomly displaced supercells, with Born charges found by perturbation theory with r²SCAN.", "By direction, the solution came to 0.38 W/(m K) in the plane of a and b, and 0.30 along c.", "The heat capacity is 1.46 MJ/(m³ K). In displacements as large as classical thermal motion's, the cubic forces are 24% of the harmonic ones. The strongest bonds set that figure, which says little of a loosely held atom. Over all the modes, most of which carry little heat, the phonons' widths are on average 52.7% of their frequencies, and would be 27.0% without four-phonon scattering. Four-phonon collisions make 50% of the scattering of those that carry the heat.", "Half of the heat is carried by phonons below 206 cm⁻¹, and nine tenths below 458, in a spectrum that reaches 496 and whose widest gap runs from 327 to 407. Half is carried by free paths of over 0.85 nm, in modes that hold 3.6% of the heat capacity. Half is carried by phonons that are faster than 2.5 km/s, and half by those that live longer than 0.30 ps. These medians follow whichever modes still carry the heat, so more scattering can raise them.", "By frequency, in steps of 50 cm⁻¹ from zero, the shares of the heat are 20, 11, 9, 8, 23, 1, 1, 0, 13 and 13%. By branch, counted from the lowest at each wavevector, the first 6 carry 7, 13, 1, 1, 2 and 1%, and the other 21 together 74%.", "These are the 8 modes with the largest shares of the heat on this mesh of 1,125 wavevectors, each with its number of equivalent wavevectors, its frequency, speed and lifetime, and their joint share: branch 2 at q = (1/15, 0, 0), ×4, 12 cm⁻¹, 2.6 km/s, 7.6 ps, 3.2%; branch 1 at q = (0, 0, 1/5), ×2, 15 cm⁻¹, 2.5 km/s, 11 ps, 2.7%; branch 2 at q = (0, 0, 1/5), ×2, 15 cm⁻¹, 2.5 km/s, 11 ps, 2.7%; branch 1 at q = (1/15, 1/15, 0), ×4, 17 cm⁻¹, 2.5 km/s, 5.1 ps, 1.8%; branch 2 at q = (2/15, 0, 0), ×4, 25 cm⁻¹, 2.6 km/s, 4.4 ps, 1.4%; branch 24 at q = (4/15, 1/5, 2/5), ×16, 213 cm⁻¹, 3.0 km/s, 0.87 ps, 1.2%; branch 2 at q = (1/15, 0, 1/5), ×8, 23 cm⁻¹, 2.9 km/s, 1.1 ps, 1.2%; branch 24 at q = (4/15, 1/5, 1/5), ×16, 215 cm⁻¹, 3.0 km/s, 0.70 ps, 1.0%. The modes nearest Γ also stand for the longer waves that the mesh misses, so their shares, and those of the lowest frequencies, depend on the mesh. The four-phonon rates are sampled at random, so the lifetime and share of a mode that is scattered mostly that way can be far off.", "It would be 104% higher without four-phonon scattering, the same with one isotope of each element, and 1% lower by relaxation times, which treat every collision as resisting the flow. The rise without four-phonon scattering is more than those collisions' share suggests, partly since it rests on modes with little other scattering, which are sampled coarsely. Tunnelling between modes gives 55% of it, or 0.19 W/(m K), which is left out of the shares of the heat above. Our own correction for the longest sound waves, which phono3py's mesh samples poorly, gives 3% of the conductivity. In grains of 100 nm, whose walls scatter every phonon, it is 0.35 W/(m K), or 100% as much. That includes 0.19 W/(m K) of tunnelling, which was calculated again with the walls' scattering added to the modes' widths. Of the heat in those grains, tunnelling aside, half is carried below 209 cm⁻¹ and nine tenths below 459, and the lowest three branches carry 18%. With tunnelling, the conductivity within such a grain is 0.38 W/(m K) along a, 0.38 along b and 0.29 along c. Tunnelling isn't calculated again for the mean values without four-phonon scattering and with one isotope of each element, but is held at 0.19 W/(m K).", "By the fitted force constants, the lowest optical mode at Γ is 41 cm⁻¹, moving the atoms mostly perpendicular to c, with 60% of its kinetic energy on Sr (57% on Sr1) and 37% on S; and the lowest mode of the waves that double the cell, at M, is 11 cm⁻¹, moving the atoms mostly perpendicular to c, with 100% of its kinetic energy on Sr (100% on Sr2). Under 40 cm⁻¹ the fit can be off by tens of cm⁻¹, and can hide a weak instability. A mode can be low because its atoms are heavy, so these shares needn't show which atom is held most loosely.", "At 600 K its phonons are strongly damped. Heat then also shifts their frequencies, which is left out, and can change the value by a third or more.", "In its harmonic spectrum, by frozen waves, a mode at Γ or on the zone's boundary is too soft, beside the calculation's noise, to be sure of its frequency or that it's real."]}, "run_times": {"this_property": ["Drawing of randomly displaced supercells: 1 s on 4 vCPUs (Intel Xeon).", "r²SCAN+rVV10 single point, 90 runs: from 7 s (27 atoms, 12 k-points) to 26 s (45 atoms, 18 k-points) on 16 vCPUs (AMD EPYC), summing to 21 min.", "r²SCAN DFPT permittivity and Born charges with their ground state (9 atoms, 100 k-points, further k-points of its own for the field's response): 33 s on 16 vCPUs (AMD EPYC).", "phono3py and FourPhonon, phonon Boltzmann transport with three-phonon scattering and randomly sampled four-phonon processes, after a fit of force constants to given forces (9 atoms, 1,125 three-phonon q-points): 4.6 min on 16 vCPUs (AMD EPYC).", "Together these used 6.9 vCPU-hours."]}}